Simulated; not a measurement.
{"formula": "Ba2Cu12Zn5", "space_group": "R-3m", "property": "orbital make-up of the electronic states", "method": {"name": "r²SCAN, with Löwdin's projections of the states", "program": "our DFT code", "known_error": "In our tests on 61 crystals, our DFT code and VASP agreed within 0.05 eV on a centre and 1 point on a share nine times in ten, but another choice of orbitals often changes a share by 10 to 60% of itself, and typically moves a centre by 0.1 eV, or by 0.3 for an early metal's d and 0.7 for a metal's p."}, "notes": ["Our DFT code projects the states on free atoms' orbitals, made orthogonal by Löwdin's method, and our own script averages over energy, so counts and shares are approximate.", "A shell's centre is the mean energy of the middle 80% of its filled states, over all its element's atoms, and its marks are the means around their 10% and 90% points. Its count includes its share of the bonds, so a formally empty shell has one too.", "In our tests against measurement (in arXiv:1505.05245 and arXiv:2007.11150), r²SCAN put the d states of Zn and Cd 1.6 to 3.2 eV too high.", "Energies are from the Fermi level, and states are counted down to −12 eV, or −17 for Ba 5p and Zn 3d. A shell may have gaps between its marks, so its centre is a mean and needn't be a level. Weight in a distant band can pull a mark far out, and the centre too.", "Densities of states are of both spins, and are converged to about 5%, except beside narrow peaks and in dips. Those at the Fermi level are averaged over about 0.1 eV, so beside a steep edge they take in its tail.", "The empty d shell of Ba is projected on for the shares, and not for the counts.", "The d shell of Ba is wide enough to take in part of the neighbours' states, so its weight at the Fermi level can be too high.", "These states are calculated without spin–orbit coupling, which would split Ba 5p."], "caution": "Some of these results are doubtful; see the notes after them.", "values": {"filled_shells": {"Ba 5p": {"electrons_per_atom": 6.0, "centre_eV": -13.31, "lower_mark_eV": -13.8, "upper_mark_eV": -12.1}, "Cu 3d": {"electrons_per_atom": 9.8, "centre_eV": -3.03, "lower_mark_eV": -4.0, "upper_mark_eV": -2.2}, "Zn 3d": {"electrons_per_atom": 10.0, "centre_eV": -7.65, "lower_mark_eV": -8.1, "upper_mark_eV": -7.1}}, "states_at_the_fermi_level_per_eV_per_atom": 0.48, "mean_states_per_eV_per_atom_in_ranges_from_the_fermi_level": {"−1.5 to 0 eV": 0.36, "−0.3 to 0 eV": 0.44, "0 to 0.3 eV": 0.39, "0 to 1.5 eV": 0.38}, "shares_at_the_fermi_level_percent": {"Ba 5d": 26, "Cu 3d": 15, "Zn 3d": 1, "the rest": 58}, "states_at_the_fermi_level_per_eV_per_atom_of_its_element": {"Ba 5d": 1.18, "Cu 3d": 0.12, "Zn 3d": 0.013}}, "structure": {"cell": {"a": 8.94, "c": 12.733}, "sites": [["Ba", "6c", 0, 0, 0.3585], ["Cu", "18f", 0.2834, 0, 0], ["Cu", "18h", 0.1569, 0.8431, 0.1753], ["Zn", "6c", 0, 0, 0.0977], ["Zn", "9d", 0.5, 0, 0.5]], "relaxed_in": "r²SCAN", "starting_structure": "a guess, made by putting other elements into a known structure and scaling its cell"}, "ground_state": {"method": "r²SCAN", "program": "our DFT code", "energy_above_hull_meV_per_atom": 98, "magnetic_order": "none"}, "notes_on_the_results": {"notes": ["Within 1.5 eV of the Fermi level the density of states, per eV and atom and averaged over about 0.1 eV, is highest (0.48) at −0.05 eV. Within 1.5 eV of the Fermi level it is lowest (0.25) at −0.65 eV.", "The rest of the states lies in shells that aren't named, such as most elements' outer s, or in no orbital, as between the atoms. At the Fermi level it is so large that the named shells are a poor description. Most metals' empty p shells aren't projected on, so their neighbours' counts and shares take in part of that weight."]}, "run_times": {"this_property": ["Our DFT code, r²SCAN single point with density of states, 2 runs (19 atoms, 6×6×6 k-mesh, 10×10×10 k-mesh for the density of states): 56 to 93 s each on 16 vCPUs (Intel Xeon).", "Of these, the runs added for the analysis of the shells (methods run: r²SCAN) used 15 vCPU-minutes.", "Of these, the runs added for the analysis of the Fermi level (methods run: r²SCAN) used 25 vCPU-minutes.", "A calculation may also rest on runs that weren't added for it."]}}